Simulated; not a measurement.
{"material": "amorphous SiO₂/largely crystalline HfO₂ with an oxide layer of 50% Hg and 50% Sc", "family": "dipole layers between amorphous silica and largely crystalline hafnia", "design": {"dopant": "Sc", "codopant": "Hg", "share": 50}, "added_cations_1e14_per_cm2": {"Hg": 3.63, "Sc": 3.63}, "method": "Learned potentials made this structure. NEP89 quenched the two films, and PET-MAD relaxed them, and then, with every mass set to 25 u, melted the middle of the stack at 5000 K, held it at 3200 K for 4.5 ps, cooled it to 1400 K in 9 ps and then to 100 K, and relaxed it. r²SCAN at 500 eV (PAW, Γ point, dipole correction) then relaxed it for up to 12 steps, towards 0.12 eV/Å. Atoms tagged 0 stayed where the potentials put them, and those tagged 2 moved as one body. The undoped stacks' and crystalline oxides' values were calculated beforehand in the DFT code, with the same PAW files. A threshold shift is the vacuum step of a blank, which is the same stack with a layer of HfO₂, less this stack's.", "check_against_measurements": "This method missed its check: for six elements, differences between mean shifts were 0.32 V off, where 0.25 was allowed and predicting no change gives 0.44. That supports a large change's direction, and not its size. The other quantities are unchecked. No measured shift was compared for Hg. Measured with Sc alone, in other stacks: −0.05 V for a whole film of its oxide, with fixed charge taken out (Adachi et al., ECS Transactions 11(4), 157, 2007).", "limits": "There is no silicon channel, gate metal or fixed charge, and the layer was put at the interface by hand. The potentials have no explicit long-range electrostatics. PET-MAD's energies favour large dipoles more than r²SCAN's do, so it probably exaggerates differences between layers. The slab's free faces can set its gap. The melt's height is fixed by an assumed volume for each oxide, which the added thickness mostly repeats.", "note": "This is one small glass. Its step scatters from glass to glass by 0.6 to 1.2 V, depending on the layer, so only the mean of many is a prediction. A state's shares are as the DFT code divides it among the atoms, and another division would give other shares.", "zero_of_the_shifts": "The blank only adds HfO₂ to HfO₂, which should shift nothing, yet its vacuum step lies 0.26 ± 0.05 V from that of the stack with no layer, for an unknown cause. So the zero of these shifts is unsure by about that much, and those from the blank were mostly more negative than the measured ones.", "r2SCAN": {"vacuum_step_hafnia_less_silica_eV": -0.965, "slab_gap_eV": 2.645, "highest_filled_state_shares": {"Si": 0.01, "O": 0.92, "Hf": 0.04, "Hg": 0.04, "Sc": 0.0}, "lowest_empty_state_shares": {"Si": 0.03, "O": 0.52, "Hf": 0.02, "Hg": 0.39, "Sc": 0.04}, "threshold_shift_V": -0.948, "largest_force_left_eV_per_angstrom": 0.199, "dopants": {"Hg": {"effective_coordination_number": 2.91, "oxygen_bond_angstrom": 2.159, "share_of_its_oxygens_on_Si": 0.7, "share_of_its_oxygens_on_Hf": 0.2}, "Sc": {"effective_coordination_number": 4.76, "oxygen_bond_angstrom": 2.07, "share_of_its_oxygens_on_Si": 0.67, "share_of_its_oxygens_on_Hf": 0.39}}, "Si_O_Si_bridges": 40, "oxygens_on_one_Si": 16, "O_O_bonds": 0}, "structure_from_the_learned_potentials": {"cell_angstrom": [10.5, 10.5, 29.0], "elements": "Si Si O O O O Si Si O Si Si Si O O Si O O O O O Si Si Si O Si Si O O Si Si O Si O O O O O Si Si O O O O O O O O O O O Si O Si O O O Si O O O Si O O O O O O O O Si Si O O O O O O O O Hf Hf O Hf Hf O O Hf O O Hf Hf O O O Hf O O O O O O O Hf O O Hf Hf Hf Hf O O Hf Hf O O O Hf Hf O O O O O O Hf O O Hf Hf O O O O Hf O O Hf O O O Hf O Hf O O O Hg Hg O O O O Sc Sc Hg Hg Sc O O Sc O O", "tags": "010100010111011111010101011000001110111100011011101101011010000110011010122222112222222112211212121211111112222112212221112122121212211111221111111111111111111111", "positions_angstrom": [[0.085, 1.847, 6.367], [0.966, 7.991, 9.289], [5.733, 1.923, 9.03], [3.644, 1.172, 11.159], [9.48, 2.924, 5.736], [9.494, 8.159, 6.307], [8.336, 3.964, 6.363], [1.667, 6.88, 11.767], [6.788, 7.422, 6.077], [3.11, 2.717, 11.323], [6.841, 1.417, 10.14], [3.906, 0.167, 12.412], [6.843, 3.628, 5.788], [4.616, 7.746, 14.39], [4.618, 7.772, 11.386], [5.871, 6.88, 11.926], [8.286, 6.449, 10.921], [1.134, 6.881, 13.324], [8.656, 5.58, 6.258], [7.986, 6.155, 13.515], [0.212, 9.227, 6.658], [0.424, 4.039, 11.168], [4.4, 2.756, 8.635], [7.791, 8.57, 12.446], [8.275, 7.118, 6.739], [8.914, 7.301, 9.699], [1.159, 8.182, 10.919], [4.267, 8.167, 5.296], [3.259, 9.254, 6.046], [3.869, 7.798, 8.414], [1.657, 8.867, 5.935], [5.261, 3.991, 6.049], [6.698, 2.074, 11.639], [1.208, 5.467, 11.12], [3.517, 4.363, 18.233], [4.216, 2.88, 5.424], [4.587, 9.283, 11.918], [6.424, 1.814, 13.226], [7.454, 6.977, 12.218], [1.485, 2.806, 11.141], [1.594, 2.156, 5.818], [10.28, 0.24, 6.171], [2.362, 7.375, 8.842], [4.733, 7.856, 9.773], [2.55, 10.491, 13.209], [8.092, 7.309, 8.359], [8.344, 1.684, 9.571], [3.727, 3.398, 9.961], [10.1, 4.013, 12.588], [3.715, 9.208, 7.616], [5.542, 8.179, 15.667], [9.042, 8.838, 10.19], [5.203, 6.975, 5.975], [5.503, 6.898, 16.675], [8.313, 3.641, 7.943], [7.41, 0.963, 14.249], [8.216, 9.71, 11.268], [0.012, 2.103, 7.969], [10.366, 6.804, 9.216], [4.516, 6.73, 7.415], [3.172, 1.799, 6.095], [5.078, 5.465, 5.349], [3.427, 1.845, 7.706], [6.113, 3.177, 13.971], [9.944, 3.775, 9.923], [3.462, 0.288, 5.539], [4.916, 3.97, 7.662], [3.453, 3.306, 12.772], [6.91, 10.31, 10.476], [9.313, 2.744, 8.837], [1.206, 3.598, 16.278], [0.502, 9.185, 8.277], [2.454, 9.502, 19.9], [4.249, 4.258, 21.891], [1.772, 2.503, 23.649], [4.581, 6.008, 23.703], [9.831, 2.5, 23.704], [1.772, 6.005, 23.65], [5.826, 5.727, 19.368], [9.602, 6.039, 17.941], [3.138, 9.505, 22.176], [7.021, 9.506, 23.648], [5.726, 7.754, 23.278], [0.475, 4.25, 23.279], [4.249, 0.756, 21.892], [1.721, 7.755, 21.69], [0.474, 7.751, 23.278], [2.712, 2.947, 16.189], [9.74, 6.302, 15.97], [0.477, 0.751, 23.279], [8.389, 9.504, 22.176], [0.427, 5.843, 19.621], [5.854, 2.82, 18.918], [9.501, 0.752, 21.891], [4.037, 2.383, 17.994], [6.971, 7.751, 21.691], [2.749, 7.57, 17.961], [1.772, 9.503, 23.649], [7.453, 0.394, 17.728], [7.023, 6.006, 23.651], [9.013, 0.175, 12.223], [0.198, 2.344, 16.344], [7.267, 4.211, 19.491], [5.041, 1.86, 16.289], [2.461, 0.977, 17.965], [1.538, 7.565, 19.6], [1.743, 4.288, 19.489], [3.138, 6.007, 22.176], [5.724, 0.754, 23.279], [4.58, 9.504, 23.703], [7.019, 2.503, 23.648], [3.562, 9.561, 18.091], [8.94, 9.363, 18.084], [9.832, 6.002, 23.701], [1.721, 4.254, 21.693], [0.992, 4.415, 14.884], [8.388, 2.501, 22.177], [8.388, 6.002, 22.176], [4.578, 2.507, 23.704], [7.848, 9.517, 19.943], [4.853, 0.503, 18.85], [0.025, 0.388, 14.402], [9.499, 4.25, 21.892], [8.08, 2.414, 20.092], [3.138, 2.506, 22.176], [6.971, 0.753, 21.692], [2.975, 2.488, 20.011], [5.723, 4.255, 23.28], [0.58, 0.391, 16.417], [6.968, 4.256, 21.693], [8.332, 4.546, 17.909], [1.721, 0.756, 21.691], [9.499, 7.753, 21.889], [6.816, 7.543, 19.606], [10.437, 0.225, 18.424], [2.976, 6.066, 20.06], [6.722, 0.976, 19.516], [2.084, 9.587, 16.498], [4.25, 7.756, 21.89], [9.831, 9.502, 23.703], [1.339, 1.095, 19.654], [8.232, 6.029, 20.106], [4.287, 6.255, 18.222], [6.929, 8.943, 15.231], [7.978, 7.57, 17.98], [4.451, 4.806, 15.29], [6.306, 5.452, 14.6], [10.425, 2.126, 13.411], [4.852, 9.476, 16.443], [9.423, 9.687, 16.167], [0.441, 2.784, 19.641], [3.292, 6.938, 11.846], [10.085, 5.665, 14.237], [6.334, 0.383, 16.066], [2.932, 5.858, 14.33], [2.7, 8.879, 14.597], [4.156, 2.884, 14.658], [10.429, 8.035, 18.515], [5.011, 0.932, 13.404], [8.689, 9.906, 14.172], [0.916, 4.606, 17.531], [5.016, 8.21, 19.009]]}, "structure_after_r2SCAN": {"cell_angstrom": [10.5, 10.5, 29.0], "elements": "Si Si O O O O Si Si O Si Si Si O O Si O O O O O Si Si Si O Si Si O O Si Si O Si O O O O O Si Si O O O O O O O O O O O Si O Si O O O Si O O O Si O O O O O O O O Si Si O O O O O O O O Hf Hf O Hf Hf O O Hf O O Hf Hf O O O Hf O O O O O O O Hf O O Hf Hf Hf Hf O O Hf Hf O O O Hf Hf O O O O O O Hf O O Hf Hf O O O O Hf O O Hf O O O Hf O Hf O O O Hg Hg O O O O Sc Sc Hg Hg Sc O O Sc O O", "tags": "010100010111011111010101011000001110111100011011101101011010000110011010122222112222222112211212121211111112222112212221112122121212211111221111111111111111111111", "positions_angstrom": [[0.085, 1.847, 6.367], [0.962, 7.988, 9.273], [5.733, 1.923, 9.03], [3.632, 1.204, 11.128], [9.48, 2.924, 5.736], [9.494, 8.159, 6.307], [8.336, 3.964, 6.363], [1.521, 6.964, 11.799], [6.788, 7.422, 6.077], [3.097, 2.752, 11.293], [6.84, 1.403, 10.108], [3.835, 0.216, 12.404], [6.843, 3.628, 5.788], [4.088, 7.774, 14.407], [4.481, 7.778, 11.423], [5.738, 6.893, 11.98], [8.179, 6.452, 10.893], [0.758, 7.141, 13.232], [8.656, 5.58, 6.258], [7.89, 6.155, 13.471], [0.212, 9.227, 6.658], [0.383, 4.047, 11.202], [4.4, 2.756, 8.635], [7.689, 8.564, 12.397], [8.275, 7.118, 6.739], [8.895, 7.288, 9.706], [1.128, 8.256, 10.874], [4.267, 8.167, 5.296], [3.259, 9.254, 6.046], [3.869, 7.798, 8.414], [1.657, 8.867, 5.935], [5.261, 3.991, 6.049], [6.686, 2.055, 11.597], [1.078, 5.518, 11.206], [3.152, 4.46, 18.176], [4.216, 2.88, 5.424], [4.467, 9.295, 11.955], [6.377, 1.833, 13.175], [7.332, 6.971, 12.186], [1.471, 2.846, 11.118], [1.594, 2.156, 5.818], [10.28, 0.24, 6.171], [2.362, 7.375, 8.842], [4.676, 7.861, 9.81], [2.46, 10.668, 13.183], [8.092, 7.309, 8.359], [8.347, 1.66, 9.544], [3.714, 3.427, 9.93], [10.076, 3.951, 12.629], [3.715, 9.208, 7.616], [5.106, 8.248, 15.614], [9.017, 8.824, 10.194], [5.203, 6.975, 5.975], [5.061, 7.033, 16.681], [8.313, 3.641, 7.943], [7.318, 0.964, 14.215], [8.146, 9.692, 11.224], [0.012, 2.103, 7.969], [10.354, 6.799, 9.231], [4.516, 6.73, 7.415], [3.172, 1.799, 6.095], [5.078, 5.465, 5.349], [3.427, 1.845, 7.706], [6.091, 3.21, 13.889], [9.909, 3.774, 9.946], [3.462, 0.288, 5.539], [4.916, 3.97, 7.662], [3.445, 3.366, 12.719], [6.862, 10.29, 10.409], [9.313, 2.744, 8.837], [1.09, 3.729, 16.108], [0.502, 9.185, 8.277], [2.041, 9.624, 19.786], [3.809, 4.371, 21.796], [1.332, 2.616, 23.554], [4.141, 6.121, 23.608], [9.391, 2.614, 23.608], [1.332, 6.118, 23.554], [5.447, 5.848, 19.326], [9.184, 6.2, 17.827], [2.698, 9.618, 22.081], [6.581, 9.619, 23.552], [5.286, 7.867, 23.182], [0.034, 4.363, 23.183], [3.808, 0.869, 21.797], [1.281, 7.868, 21.595], [0.034, 7.864, 23.182], [2.579, 3.074, 16.072], [9.498, 6.37, 15.86], [0.037, 0.864, 23.184], [7.949, 9.617, 22.081], [0.037, 5.946, 19.424], [5.491, 2.94, 18.797], [9.061, 0.865, 21.796], [3.712, 2.486, 17.853], [6.531, 7.864, 21.595], [2.365, 7.673, 17.877], [1.332, 9.616, 23.554], [7.047, 0.477, 17.66], [6.583, 6.12, 23.555], [8.904, 0.176, 12.19], [0.076, 2.488, 15.887], [6.888, 4.33, 19.384], [4.802, 1.87, 16.22], [2.059, 1.107, 17.803], [1.14, 7.686, 19.496], [1.342, 4.369, 19.374], [2.697, 6.12, 22.081], [5.284, 0.867, 23.183], [4.14, 9.617, 23.608], [6.579, 2.616, 23.553], [3.199, 9.655, 17.975], [8.566, 9.525, 18.019], [9.392, 6.115, 23.606], [1.281, 4.367, 21.598], [1.125, 4.781, 14.827], [7.948, 2.614, 22.082], [7.948, 6.115, 22.08], [4.138, 2.62, 23.609], [7.46, 9.629, 19.862], [4.432, 0.628, 18.781], [-0.1, 0.223, 14.314], [9.059, 4.363, 21.797], [7.672, 2.532, 19.996], [2.698, 2.619, 22.081], [6.531, 0.866, 21.596], [2.584, 2.584, 19.907], [5.283, 4.368, 23.184], [0.285, 0.522, 16.359], [6.528, 4.369, 21.598], [7.912, 4.705, 17.769], [1.281, 0.869, 21.596], [9.059, 7.866, 21.794], [6.432, 7.67, 19.509], [10.067, 0.382, 18.322], [2.553, 6.178, 19.976], [6.308, 1.096, 19.424], [1.719, 9.662, 16.374], [3.81, 7.869, 21.794], [9.391, 9.615, 23.608], [0.994, 1.202, 19.557], [7.848, 6.153, 19.998], [3.892, 6.342, 18.211], [6.5, 8.917, 15.087], [7.608, 7.712, 17.866], [4.577, 4.754, 15.433], [6.317, 5.465, 14.694], [10.345, 1.981, 13.279], [4.484, 9.589, 16.352], [9.032, 9.87, 16.11], [0.052, 2.869, 19.557], [3.144, 6.973, 11.891], [9.957, 5.766, 14.13], [6.059, 0.404, 15.91], [2.844, 6.074, 14.802], [1.915, 8.964, 14.336], [4.136, 2.996, 14.595], [10.048, 8.184, 18.418], [4.965, 0.956, 13.379], [8.51, 9.869, 14.11], [0.62, 4.57, 17.406], [4.623, 8.344, 18.968]]}, "run_times": ["melt and quench of 2 cells with the learned potential PET-MAD, 64 runs (162 atoms): 2,800 to 8,957 s each on 4 vCPUs (AMD EPYC, Intel Xeon).", "r²SCAN relaxation, 122 runs (162 atoms): 133 to 1,452 s each on 16 vCPUs (AMD EPYC, Intel Xeon).", "HSE06 single point, 2 runs (162 atoms): 422 to 810 s each on 16 vCPUs (AMD EPYC, Intel Xeon)."]}